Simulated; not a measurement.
{"formula": "Na2UO2(P2O7)", "space_group": "Pna2_1", "property": "Bader charges", "method": {"name": "r²SCAN, with Bader's analysis of the density", "program": "our DFT code", "known_error": "In our tests on over 100 crystals, our DFT code's and VASP's mean charges of an element differed by 0.01 e in the median, and by about 0.3 e at most, in perchlorates, where our DFT code's match a calculation with all the electrons."}, "notes": ["Sites are numbered by element in the order of the structure's list, and are given only where an element's atoms differ by 0.05 e or more.", "A Bader charge is not an oxidation state: in a salt it's usually smaller, and in an alloy it also counts how the atoms share the space.", "Our own script averages the atoms' charges, and gives any maximum of the density on a bond between two like atoms of a non-metal or metalloid to those atoms.", "The values leave out spin–orbit coupling.", "The remaining notes are on the crystal's structure and ground state.", "Where empty 5f levels set the gap, that in r²SCAN can be far narrower than a hybrid functional's, and we haven't tested it against measurement.", "With spin–orbit coupling a gap in r²SCAN is usually too narrow, so it needn't be nearer the real one than the gap without."], "caution": "The crystal's structure or ground state is in some doubt; see the notes after the results.", "values": {"mean_charges_e": {"Na": 0.91, "U": 3.13, "P": 3.88, "O": -1.41}, "charges_of_unlike_sites_e": {"O1": -1.58, "O2": -1.53, "O3": -1.61, "O4": -1.52, "O5": -1.51, "O6": -0.98, "O7": -1.51, "O8": -1.51, "O9": -0.93}, "mean_basin_volumes_Å3": {"Na": 8.7, "U": 14.5, "P": 2.8, "O": 16.6}}, "structure": {"cell": {"a": 13.317, "b": 8.089, "c": 6.976}, "sites": [["Na", "4a", 0.0327, 0.017, 0], ["Na", "4a", 0.1643, 0.265, 0.2672], ["U", "4a", 0.2001, 0.7507, 0.2601], ["P", "4a", 0.0767, 0.3421, 0.7604], ["P", "4a", 0.0972, 0.7113, 0.7601], ["O", "4a", 0.0109, 0.8308, 0.7567], ["O", "4a", 0.0214, 0.7533, 0.2515], ["O", "4a", 0.0437, 0.5314, 0.7764], ["O", "4a", 0.14, 0.2915, 0.9337], ["O", "4a", 0.1447, 0.3164, 0.5882], ["O", "4a", 0.1762, 0.9697, 0.264], ["O", "4a", 0.1613, 0.7121, 0.5798], ["O", "4a", 0.1639, 0.7334, 0.9357], ["O", "4a", 0.2247, 0.5343, 0.2505]], "relaxed_in": "r²SCAN", "starting_structure": "a measured one from the Crystallography Open Database"}, "ground_state": {"method": "r²SCAN", "program": "our DFT code", "energy_above_hull_meV_per_atom": 0, "magnetic_order": "none"}, "notes_on_the_results": {"notes": ["The remaining notes are on the crystal's structure and ground state.", "The ground state's band edges weren't searched for again with spin–orbit coupling, so its gap with that may be too wide."]}, "run_times": {"this_property": ["Our DFT code, r²SCAN single point with Bader charges (56 atoms, 48 k-points): 97 s on 16 vCPUs (AMD EPYC)."]}}